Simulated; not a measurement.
{"property": "XPS core-level shifts at a defect", "host": "wurtzite ZnO", "formula": "ZnO", "space_group": "P6_3mc", "defect": "N on a site of O next to a vacancy of O", "symbol": "N_O–v_O(-1)", "charge": -1, "series": ["Core-level shifts of N in wurtzite ZnO", "Core-level shifts of the host's atoms around a guest on a site of O next to a vacancy of O in wurtzite ZnO"], "method": "Every value is calculated by DFT, and not measured, in the plane-wave PAW program VASP 6.6.1. The cell has 140 sites, on a lattice from r²SCAN in our DFT code, with one mean-value k-point, a cutoff of 410 eV, a finer grid for the density than usual and the PAW files N, O and Zn. The start is the lowest state of this charge in an earlier search of many sites, shapes and spins, in r²SCAN and HSE06. Its relaxation is in the meta-GGA r²SCAN, as a closed shell. That state's bonds, charges and core levels are used to choose at most three atoms, within 5.5 Å of the defect. On that structure, r²SCAN, the screened hybrid HSE06 and the GGA PBEsol give each one's binding energy as the difference of two total energies (ΔSCF), without and with a whole core hole. Its electron leaves the cell, the valence electrons relax, and the atoms and the other core electrons are held. The hole has no spin, and there is no spin–orbit coupling. Such an energy holds a constant of the PAW file, so only its shift is given, from a reference in the same supercell. Our own code aligns each cell with the perfect one by its far atoms' core levels, and takes out the potential of a charged defect's images, as Kumagai and Oba's point charges (Phys. Rev. B 89, 195205) in the crystal's calculated static permittivity. Bader charges are from critic2, with the smooth valence density summed in the whole density's basins, so they can differ from all-electron ones. The warm-ups start from neutral atoms' density, which in a charged cell draws a harmless warning from VASP's mixer (BRMIX).", "definitions": "A positive shift is to a higher binding energy. It's that between two peaks of one sample, with one Fermi level, in the limit of few defects. A defect that moves the Fermi level also moves all the peaks together, which isn't counted. A charged defect's own potential is counted, with no screening by free carriers or by a nearby defect of the other sign. The initial-state part is from the Kohn–Sham core level in the ground state, and the screening part is the rest, which is negative where the electrons screen the hole better than at the reference. The final state is the one that an SCF with a closed shell reached, and there are no satellites, widths or intensities. Few atoms lie beside a dilute defect, so a shift doesn't show that its peak could be seen. A small v is a vacancy.", "lab_check": "This method missed its lab check, whose mark was a mean miss of 25%. On 36 shifts of a host's atom with one or two known bonds changed, r²SCAN's mean miss was 0.63 eV, or 56% of the measured shifts' mean size (59% in HSE06 and 52% in PBEsol). Of the 34 that were measured at 0.3 eV or more, it gave 33 the right sign and 1 almost no shift, but it gave the smaller shift of Si–H in silicon the wrong sign. All are lines of O, C, Si, Ge or As, so no metal's line was checked, and none was measured at a lone defect in a bulk crystal. They are of the same bond at a surface, at an interface or in a film, where its strain, screening and charge differ. Our shift was too large in 13 of the 14 where our defect was charged (mostly O–H), and too small in 15 of the 22 where it was neutral. On 6 shifts between two forms of a guest, mostly in heavily doped or implanted samples, r²SCAN's mean miss was 2.55 eV (89%), with every sign right. Most of that miss is from two shifts in SiO₂ between forms of opposite charge, which it made about 2.5 times too large.", "known_error": "In our tests in r²SCAN, a cell about twice as large moved 35 shifts at 16 charged defects by a mean 0.02 eV (1.5% of their mean size) and at most 0.08, and 12 shifts at 6 neutral ones by a mean 0.04 eV (6%) and at most 0.15, at a deep defect in silicon. A cutoff of 600 eV with harder PAW files for the light elements moved 20 shifts by a mean 0.01 eV (0.7%). Like atoms' core levels in the perfect cells differ by up to 0.04 eV, and mostly by under 0.01, so a shift of under 0.1 eV means little. Searching 61 defects again, with three times the random moves, found a lower state at 7 of their 183 stable charges (4%).", "lines": [{"line": "N 1s", "atom": "N1", "which": "the defect's own N", "neighbours_in_r²SCAN": "4 Zn at 1.91 to 1.93 Å", "Bader_charge_in_r²SCAN_e": -1.47, "against": "the line of N_O(-1) in the same crystal", "shift_eV": {"r²SCAN": 0.07, "HSE06": 0.07, "PBEsol": 0.08}, "agreement_between_methods": "The three methods agree that it's within 0.1 eV of zero. They span 0.01 eV.", "parts_in_r²SCAN_eV": {"initial_state": 0.19, "screening": -0.12}, "alignment_and_images_included_in_r²SCAN_eV": -0.01, "reference_sites_in_r²SCAN": [{"neighbours": "4 Zn at 1.91 Å", "Bader_charge_e": -1.48}]}, {"line": "Zn 2p", "atom": "Zn5", "which": "the Zn whose bonds the defect changes most, or one of several such, which is on or near a site of its own, 1.8 Å from the nearest part of the defect", "neighbours_in_r²SCAN": "1 N at 1.91 Å and 2 O at 2.02 Å", "Bader_charge_in_r²SCAN_e": 0.96, "against": "the line of Zn in the perfect crystal", "shift_eV": {"r²SCAN": -0.49, "HSE06": -0.57, "PBEsol": -0.42}, "agreement_between_methods": "The three methods agree on the sign. They span 0.15 eV, or 30% of their mean size.", "parts_in_r²SCAN_eV": {"initial_state": 0.3, "screening": -0.79}, "alignment_and_images_included_in_r²SCAN_eV": -0.38, "reference_sites_in_r²SCAN": [{"neighbours": "4 O at 1.97 to 1.98 Å", "Bader_charge_e": 1.27}]}, {"line": "O 1s", "atom": "O16", "which": "of the O at and around the defect, the one with the largest initial-state shift, which is on or near a site of its own, 3.2 Å from the nearest part of the defect", "neighbours_in_r²SCAN": "4 Zn at 1.96 to 2.03 Å", "Bader_charge_in_r²SCAN_e": -1.28, "against": "the line of O in the perfect crystal", "shift_eV": {"r²SCAN": -0.63, "HSE06": -0.66, "PBEsol": -0.58}, "agreement_between_methods": "The three methods agree on the sign. They span 0.08 eV, or 13% of their mean size.", "parts_in_r²SCAN_eV": {"initial_state": -0.52, "screening": -0.11}, "alignment_and_images_included_in_r²SCAN_eV": -0.37, "reference_sites_in_r²SCAN": [{"neighbours": "4 Zn at 1.97 to 1.98 Å", "Bader_charge_e": -1.27}]}], "structure_in_r²SCAN": {"shape": "One N lies on a 4-fold site of O, with 4 Zn at 1.91 to 1.93 Å. A 4-fold site of O is empty, 3.12 Å from the N.", "largest_force_eV_per_Å": 0.03, "triplet_above_the_closed_shell_at_this_structure_and_k_point_eV": 1.72, "nearest_and_most_shifted_atoms": {"columns": "atom, x, y and z (Å from the defect's middle), Bader charge (e), and initial-state shift (eV; N 1s, O 1s and Zn 2p) from its own site in the perfect crystal, or for one of the defect's own atoms from its reference", "rows": ["N1 0.787 0.456 -1.267 -1.47 +0.19", "Zn2 -0.803 -2.055 1.814 +0.89 +0.67", "Zn3 -2.183 0.328 1.810 +0.90 +0.67", "Zn4 0.665 0.379 1.776 +0.99 +0.51", "Zn5 -0.757 -0.441 -0.581 +0.96 +0.30", "Zn6 0.831 2.290 -0.716 +1.20 -0.61", "Zn7 2.395 -0.429 -0.717 +1.20 -0.60", "Zn8 0.806 0.462 -3.197 +1.20 -0.53", "O9 0.814 0.462 3.807 -1.27 -0.37", "O10 0.770 -3.189 1.282 -1.27 -0.34", "O11 -2.391 0.456 3.816 -1.27 -0.32", "O12 -2.381 2.258 1.278 -1.28 -0.34", "O13 -0.794 -2.303 3.822 -1.27 -0.33", "O14 -2.361 -3.209 1.282 -1.27 -0.33", "O15 -3.963 -0.443 1.277 -1.27 -0.35", "O16 0.813 2.315 1.311 -1.28 -0.52", "O17 2.417 -0.455 1.309 -1.28 -0.52"]}, "references": {"N_O(-1)": "One N lies on a 4-fold site of O, with 4 Zn at 1.91 Å."}, "primitive_cell_Å": ["3.2354 0.0000 0.0000", "-1.6177 2.8020 0.0000", "0.0000 0.0000 5.2115"], "supercell_matrix": [[2, 4, -1], [1, -3, -1], [-4, -3, -1]], "nearest_image_Å": 12.4}, "run_times": ["r²SCAN relaxation in VASP, with core levels and a triplet's single point, 2 runs (139 to 140 atoms): 582 to 1,094 s each on 16 vCPUs (AMD EPYC).", "r²SCAN relaxation of the perfect cell in VASP, with core levels (140 atoms): 606 s on 16 vCPUs (AMD EPYC).", "r²SCAN single point in VASP, and its Bader charges in critic2, 3 runs (139 to 140 atoms): 384 to 547 s each on 16 vCPUs (AMD EPYC).", "r²SCAN single points without a core hole and with each, in VASP, from a semilocal warm-up, 4 runs (139 to 140 atoms): 648 to 1,526 s each on 16 vCPUs (AMD EPYC).", "HSE06 single point without a core hole, in VASP, from a semilocal warm-up, 3 runs (139 to 140 atoms): 999 to 1,596 s each on 16 vCPUs (AMD EPYC, Intel Xeon).", "HSE06 single point with a core hole, in VASP, from a semilocal warm-up, 6 runs (139 to 140 atoms): 1,057 to 1,996 s each on 16 vCPUs (AMD EPYC, Intel Xeon).", "PBEsol single points without a core hole and with each, in VASP, from a semilocal warm-up, 4 runs (139 to 140 atoms): 468 to 708 s each on 16 vCPUs (AMD EPYC).", "PBEsol single point without a core hole, in VASP, from a semilocal warm-up (140 atoms): 241 s on 16 vCPUs (AMD EPYC)."]}